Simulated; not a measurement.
{"formula": "Zn2TeSe", "space_group": "Cm", "property": "surface energy and band edges", "of": {"face": "(3 0 -1)", "terminations": ["ZnTeSe (out of Zn3Te2Se2), with Zn at 0.11 Å beneath it as cut", "Zn2TeSe (out of Zn3Te2Se2), with Zn at 1.91 Å beneath it as cut"]}, "method": {"name": "r²SCAN+rVV10 on a slab, with HSE06 for the band edges that are marked so", "program": "dft", "known_error": "In our tests on ten faces, ionisation energies were on average 0.4 eV off in HSE06 and 0.8 in r²SCAN, and up to 1.1 and 1.7 too low (MgO), and seven faces' affinities 0.3 and 0.4 eV off on average, and up to 0.9 and 1.2; the surface energy is untested."}, "notes": ["The band edges are the crystal's own, and leave out the face's states in the gap, which either side may hold.", "The cut shares one plane's atoms unevenly between the two sides, and a face that ends in a whole plane can have very different values.", "The cut breaks 5.1 Zn–Te (2.62 to 2.63 Å) and 3.1 Zn–Se (2.46 Å) bonds per nm², for the two new faces together.", "The slab's two sides differ, so its energy and stress are their means, and any pair of numbers is in the order of the terminations.", "The slab is bare and stoichiometric. A learned potential (PET-OMat) chose its cut and starting positions, from which r²SCAN+rVV10 relaxed it, with its middle held. A reconstruction may have been missed.", "The remaining notes are on the crystal's structure and ground state.", "The gap in r²SCAN+rVV10 is typically 20 to 30% too narrow, by our tests.", "With spin–orbit coupling a gap in r²SCAN+rVV10 is usually too narrow, so it needn't be nearer the real one than the gap without."], "values": {"mean_surface_energy_J_per_m2": 0.56, "ionisation_energy_eV": [5.53, 5.57], "electron_affinity_eV": [3.94, 3.98], "ionisation_energy_hse06_eV": [5.81, 5.85], "electron_affinity_hse06_eV": [3.7, 3.75], "filled_surface_states_above_valence_top_eV": 0.59, "empty_surface_states_below_conduction_bottom_eV": 0.15, "mean_tensile_surface_stress_averaged_over_directions_N_per_m": 0.4, "outer_atoms_move_out_from_slab_middle_A": [{"Se": 0.11, "Te": 0.21, "Zn": -0.44}, {"Zn": -0.54, "Se": 0.06, "Te": 0.23}]}, "structure": {"cell": {"a": 13.736, "b": 4.154, "c": 7.17, "beta": 100.22}, "sites": [["Zn", "2a", 0, 0, 0], ["Zn", "2a", 0.2363, 0, 0.7482], ["Zn", "2a", 0.4827, 0, 0.4668], ["Zn", "2a", 0.7463, 0, 0.2215], ["Te", "2a", 0.4301, 0, 0.8009], ["Te", "2a", 0.6761, 0, 0.54], ["Se", "2a", 0.1819, 0, 0.0543], ["Se", "2a", 0.9276, 0, 0.2906]], "relaxed_in": "r²SCAN+rVV10", "starting_structure": "a calculated one from the Alexandria database", "slab": {"atoms": 64, "thickness_A": 16.6, "surface_cell": {"a": 4.15, "b": 23.38, "gamma": 90.0}}}, "ground_state": {"method": "r²SCAN+rVV10", "program": "dft", "energy_above_hull_meV_per_atom": 18, "magnetic_order": "none"}, "notes_on_the_results": {"notes": ["The values leave out spin–orbit coupling, which takes the crystal's gap from 1.59 to 1.42 eV, and can move both band edges.", "Another cut of this face gives 0.49 J/m², as the mean of its two sides."]}, "run_times": {"this_property": ["The learned potential PET-OMat, first guess at the structure, which DFT may not use (8 atoms): 9 s on 4 vCPUs (Intel Xeon).", "The learned potential PET-OMat, screening and relaxations of candidate slabs, 4 runs (at most 128 atoms): from 37 s (1 face) to 2.4 min (15 faces) on 16 vCPUs, summing to 5.2 min.", "r²SCAN+rVV10 relaxation in a fixed cell, 8 runs (cell with vacuum): from 29 s (40 atoms, 4 k-points, 4 steps) to 1.7 min (64 atoms, 6 k-points, 5 steps) on 16 vCPUs (AMD EPYC), summing to 7.9 min.", "r²SCAN+rVV10 single point, 20 runs: from 12 s (40 atoms, 2 k-points, cell with vacuum) to 2.9 min (32 atoms, 84 k-points, cell with vacuum) on 16 vCPUs (AMD EPYC), summing to 18 min.", "r²SCAN+rVV10 single point, 5 runs: from 14 s (8 atoms, 72 k-points) to 39 s (40 atoms, 2 k-points, cell with vacuum) on 4 vCPUs (AMD EPYC), summing to 1.9 min.", "r²SCAN+rVV10 single point with band energies, 4 runs (64 atoms, cell with vacuum): from 2.1 min (6 k-points, bands at 17 k-points) to 4.0 min (14 k-points, bands at 15 k-points) on 16 vCPUs (AMD EPYC), summing to 10 min.", "r²SCAN+rVV10 single point with band energies, 2 runs (8 atoms, bands at 1 k-point): 9 s (36 k-points) and 11 s (64 k-points) on 4 vCPUs (AMD EPYC).", "HSE06 single point with band energies (8 atoms, 64 k-points, bands at 1 k-point): 33 s on 16 vCPUs (AMD EPYC).", "HSE06 single point, 4 runs (40 atoms, cell with vacuum): from 5.5 min (2 k-points) to 39 min (4 k-points) on 16 vCPUs (AMD EPYC), summing to 70 min.", "Together these used 30 vCPU-hours.", "These runs were for 6 cuts of its faces together."]}}